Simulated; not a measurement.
{"series": "recombinative desorption, as the site's atoms change (reaction: H* + H* → H₂(g); crystal: Ge; face: (110); cover of the other sites: H; site: two bonded surface atoms)", "what_changes": "the site's atoms", "about": "These values are gathered from the members' own records, and the series may have further members that aren't given here. A pair of members is compared in the methods that have both. The methods disagree on it if two put it in opposite orders, each by more than any stated margin, and it's otherwise too close to tell if one is within that margin. Signs are counted likewise. A percentage is null where the mean size is within the margin. Agreement between methods doesn't show that they're right.", "quantities": [{"quantity": "the barrier from the lowest earlier minimum on the surface to the saddle, in eV", "methods_and_checks": ["Plane-wave PAW DFT on slabs in the DFT code, with no zero-point terms. A learned potential proposed the structures, r²SCAN+rVV10 converged them, and any other method is a single point on those. This sort of step missed our check against measurements. Against 6 measured barriers to the desorption of H₂ from Si, Ge and diamond, and of HCl and HBr from Ge, with zero-point terms added and the lowest of our mechanisms for each, r²SCAN+rVV10 was off by 0.33 eV on average (15% of their mean size), and too high in 4. On the same structures the error was 0.34 eV (15%) in HSE06-D3(BJ), 0.43 eV (19%) in rev-vdW-DF2, 0.49 eV (21%) in RPBE. Of 8 differences over 0.3 eV between those cases, r²SCAN+rVV10 had the right sign in 8, and was off by 0.63 eV (39%) on average. Most of the references rest on desorption peaks with an assumed prefactor, and are uncertain by about 15%. The largest misses, on diamond, are each for one mechanism. RPBE has no dispersion term, so can put a state that dispersion binds, as it does a large adsorbed molecule, far too high. The methods' agreement is therefore also counted without it. A value “on a cluster” is a hybrid's on the slab, corrected to the named method on a cluster that is cut from it, and so isn't independent of that hybrid's."], "members": [{"member": "at two bonded surface atoms (Ge–H and Ge–H)", "r²SCAN+rVV10": 2.46, "CCSD(T) on a cluster": 2.7, "HSE06-D3(BJ)": 2.52, "rev-vdW-DF2": 2.13, "RPBE": 2.18, "ωB97M-V on a cluster": 2.86}, {"member": "at two bonded surface atoms (Ge–H and Sn–H)", "note": "Its own record lists a doubt.", "r²SCAN+rVV10": 1.93, "CCSD(T) on a cluster": 2.13, "HSE06-D3(BJ)": 1.98, "rev-vdW-DF2": 1.64, "RPBE": 1.68, "ωB97M-V on a cluster": 2.18}], "agreement": {"margin": 0.03, "all methods but CCSD(T) on a cluster and RPBE and ωB97M-V on a cluster": {"on_each_member's_sign": {"agree": 2, "disagree": 0}, "on_each_pair's_order": {"agree": 1, "disagree": 0}}, "all methods": {"on_each_member's_sign": {"agree": 2, "disagree": 0}, "on_each_pair's_order": {"agree": 1, "disagree": 0}}, "HSE06-D3(BJ) against r²SCAN+rVV10": {"on_each_member's_sign": {"agree": 2, "disagree": 0}, "on_each_pair's_order": {"agree": 1, "disagree": 0}, "mean_difference": 0.055, "mean_absolute_difference_as_percent_of_the_mean_size": 2.5, "mean_absolute_difference_in_changes_between_members_as_percent_of_their_mean_size": 1.9}, "rev-vdW-DF2 against r²SCAN+rVV10": {"on_each_member's_sign": {"agree": 2, "disagree": 0}, "on_each_pair's_order": {"agree": 1, "disagree": 0}, "mean_difference": -0.31, "mean_absolute_difference_as_percent_of_the_mean_size": 14.1, "mean_absolute_difference_in_changes_between_members_as_percent_of_their_mean_size": 7.5}, "CCSD(T) on a cluster against r²SCAN+rVV10": {"on_each_member's_sign": {"agree": 2, "disagree": 0}, "on_each_pair's_order": {"agree": 1, "disagree": 0}, "mean_difference": 0.22, "mean_absolute_difference_as_percent_of_the_mean_size": 10.0, "mean_absolute_difference_in_changes_between_members_as_percent_of_their_mean_size": 7.5}, "RPBE against r²SCAN+rVV10": {"on_each_member's_sign": {"agree": 2, "disagree": 0}, "on_each_pair's_order": {"agree": 1, "disagree": 0}, "mean_difference": -0.265, "mean_absolute_difference_as_percent_of_the_mean_size": 12.1, "mean_absolute_difference_in_changes_between_members_as_percent_of_their_mean_size": 5.7}, "ωB97M-V on a cluster against r²SCAN+rVV10": {"on_each_member's_sign": {"agree": 2, "disagree": 0}, "on_each_pair's_order": {"agree": 1, "disagree": 0}, "mean_difference": 0.325, "mean_absolute_difference_as_percent_of_the_mean_size": 14.8, "mean_absolute_difference_in_changes_between_members_as_percent_of_their_mean_size": 28.3}}}, {"quantity": "the largest rise on the whole way from the reactants to the products, any desorption included, in eV", "methods_and_checks": ["Plane-wave PAW DFT on slabs in the DFT code, with no zero-point terms. A learned potential proposed the structures, r²SCAN+rVV10 converged them, and any other method is a single point on those. This sort of step missed our check against measurements. Against 6 measured barriers to the desorption of H₂ from Si, Ge and diamond, and of HCl and HBr from Ge, with zero-point terms added and the lowest of our mechanisms for each, r²SCAN+rVV10 was off by 0.33 eV on average (15% of their mean size), and too high in 4. On the same structures the error was 0.34 eV (15%) in HSE06-D3(BJ), 0.43 eV (19%) in rev-vdW-DF2, 0.49 eV (21%) in RPBE. Of 8 differences over 0.3 eV between those cases, r²SCAN+rVV10 had the right sign in 8, and was off by 0.63 eV (39%) on average. Most of the references rest on desorption peaks with an assumed prefactor, and are uncertain by about 15%. The largest misses, on diamond, are each for one mechanism. RPBE has no dispersion term, so can put a state that dispersion binds, as it does a large adsorbed molecule, far too high. The methods' agreement is therefore also counted without it. A value “on a cluster” is a hybrid's on the slab, corrected to the named method on a cluster that is cut from it, and so isn't independent of that hybrid's."], "members": [{"member": "at two bonded surface atoms (Ge–H and Ge–H)", "r²SCAN+rVV10": 2.46, "CCSD(T) on a cluster": 2.7, "HSE06-D3(BJ)": 2.52, "rev-vdW-DF2": 2.13, "RPBE": 2.18, "ωB97M-V on a cluster": 2.86}, {"member": "at two bonded surface atoms (Ge–H and Sn–H)", "note": "Its own record lists a doubt.", "r²SCAN+rVV10": 1.93, "CCSD(T) on a cluster": 2.13, "HSE06-D3(BJ)": 1.98, "rev-vdW-DF2": 1.64, "RPBE": 1.68, "ωB97M-V on a cluster": 2.18}], "agreement": {"margin": 0.03, "all methods but CCSD(T) on a cluster and RPBE and ωB97M-V on a cluster": {"on_each_member's_sign": {"agree": 2, "disagree": 0}, "on_each_pair's_order": {"agree": 1, "disagree": 0}}, "all methods": {"on_each_member's_sign": {"agree": 2, "disagree": 0}, "on_each_pair's_order": {"agree": 1, "disagree": 0}}, "HSE06-D3(BJ) against r²SCAN+rVV10": {"on_each_member's_sign": {"agree": 2, "disagree": 0}, "on_each_pair's_order": {"agree": 1, "disagree": 0}, "mean_difference": 0.055, "mean_absolute_difference_as_percent_of_the_mean_size": 2.5, "mean_absolute_difference_in_changes_between_members_as_percent_of_their_mean_size": 1.9}, "rev-vdW-DF2 against r²SCAN+rVV10": {"on_each_member's_sign": {"agree": 2, "disagree": 0}, "on_each_pair's_order": {"agree": 1, "disagree": 0}, "mean_difference": -0.31, "mean_absolute_difference_as_percent_of_the_mean_size": 14.1, "mean_absolute_difference_in_changes_between_members_as_percent_of_their_mean_size": 7.5}, "CCSD(T) on a cluster against r²SCAN+rVV10": {"on_each_member's_sign": {"agree": 2, "disagree": 0}, "on_each_pair's_order": {"agree": 1, "disagree": 0}, "mean_difference": 0.22, "mean_absolute_difference_as_percent_of_the_mean_size": 10.0, "mean_absolute_difference_in_changes_between_members_as_percent_of_their_mean_size": 7.5}, "RPBE against r²SCAN+rVV10": {"on_each_member's_sign": {"agree": 2, "disagree": 0}, "on_each_pair's_order": {"agree": 1, "disagree": 0}, "mean_difference": -0.265, "mean_absolute_difference_as_percent_of_the_mean_size": 12.1, "mean_absolute_difference_in_changes_between_members_as_percent_of_their_mean_size": 5.7}, "ωB97M-V on a cluster against r²SCAN+rVV10": {"on_each_member's_sign": {"agree": 2, "disagree": 0}, "on_each_pair's_order": {"agree": 1, "disagree": 0}, "mean_difference": 0.325, "mean_absolute_difference_as_percent_of_the_mean_size": 14.8, "mean_absolute_difference_in_changes_between_members_as_percent_of_their_mean_size": 28.3}}}, {"quantity": "the reaction energy, in eV", "methods_and_checks": ["Plane-wave PAW DFT on slabs in the DFT code, with no zero-point terms. A learned potential proposed the structures, r²SCAN+rVV10 converged them, and any other method is a single point on those. This sort of step missed our check against measurements. Against 6 measured barriers to the desorption of H₂ from Si, Ge and diamond, and of HCl and HBr from Ge, with zero-point terms added and the lowest of our mechanisms for each, r²SCAN+rVV10 was off by 0.33 eV on average (15% of their mean size), and too high in 4. On the same structures the error was 0.34 eV (15%) in HSE06-D3(BJ), 0.43 eV (19%) in rev-vdW-DF2, 0.49 eV (21%) in RPBE. Of 8 differences over 0.3 eV between those cases, r²SCAN+rVV10 had the right sign in 8, and was off by 0.63 eV (39%) on average. Most of the references rest on desorption peaks with an assumed prefactor, and are uncertain by about 15%. The largest misses, on diamond, are each for one mechanism. RPBE has no dispersion term, so can put a state that dispersion binds, as it does a large adsorbed molecule, far too high. The methods' agreement is therefore also counted without it. A value “on a cluster” is a hybrid's on the slab, corrected to the named method on a cluster that is cut from it, and so isn't independent of that hybrid's."], "members": [{"member": "at two bonded surface atoms (Ge–H and Ge–H)", "r²SCAN+rVV10": 1.39, "CCSD(T) on a cluster": 1.45, "HSE06-D3(BJ)": 1.42, "rev-vdW-DF2": 0.95, "RPBE": 0.83, "ωB97M-V on a cluster": 1.49}, {"member": "at two bonded surface atoms (Ge–H and Sn–H)", "note": "Its own record lists a doubt.", "r²SCAN+rVV10": 0.96, "CCSD(T) on a cluster": 1.02, "HSE06-D3(BJ)": 1.01, "rev-vdW-DF2": 0.52, "RPBE": 0.38, "ωB97M-V on a cluster": 1.14}], "agreement": {"margin": 0.03, "all methods but CCSD(T) on a cluster and RPBE and ωB97M-V on a cluster": {"on_each_member's_sign": {"agree": 2, "disagree": 0}, "on_each_pair's_order": {"agree": 1, "disagree": 0}}, "all methods": {"on_each_member's_sign": {"agree": 2, "disagree": 0}, "on_each_pair's_order": {"agree": 1, "disagree": 0}}, "HSE06-D3(BJ) against r²SCAN+rVV10": {"on_each_member's_sign": {"agree": 2, "disagree": 0}, "on_each_pair's_order": {"agree": 1, "disagree": 0}, "mean_difference": 0.04, "mean_absolute_difference_as_percent_of_the_mean_size": 3.4, "mean_absolute_difference_in_changes_between_members_as_percent_of_their_mean_size": 4.7}, "rev-vdW-DF2 against r²SCAN+rVV10": {"on_each_member's_sign": {"agree": 2, "disagree": 0}, "on_each_pair's_order": {"agree": 1, "disagree": 0}, "mean_difference": -0.44, "mean_absolute_difference_as_percent_of_the_mean_size": 37.4, "mean_absolute_difference_in_changes_between_members_as_percent_of_their_mean_size": 0.0}, "CCSD(T) on a cluster against r²SCAN+rVV10": {"on_each_member's_sign": {"agree": 2, "disagree": 0}, "on_each_pair's_order": {"agree": 1, "disagree": 0}, "mean_difference": 0.06, "mean_absolute_difference_as_percent_of_the_mean_size": 5.1, "mean_absolute_difference_in_changes_between_members_as_percent_of_their_mean_size": 0.0}, "RPBE against r²SCAN+rVV10": {"on_each_member's_sign": {"agree": 2, "disagree": 0}, "on_each_pair's_order": {"agree": 1, "disagree": 0}, "mean_difference": -0.57, "mean_absolute_difference_as_percent_of_the_mean_size": 48.5, "mean_absolute_difference_in_changes_between_members_as_percent_of_their_mean_size": 4.7}, "ωB97M-V on a cluster against r²SCAN+rVV10": {"on_each_member's_sign": {"agree": 2, "disagree": 0}, "on_each_pair's_order": {"agree": 1, "disagree": 0}, "mean_difference": 0.14, "mean_absolute_difference_as_percent_of_the_mean_size": 11.9, "mean_absolute_difference_in_changes_between_members_as_percent_of_their_mean_size": 18.6}}}]}